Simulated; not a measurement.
{"formula": "Ni5Zn2Ge", "space_group": "I4/mmm", "property": "band gap", "method": {"name": "HSE06, without phonons or spin–orbit coupling", "program": "dft", "known_error": "In our tests HSE06 closed several narrow gaps, of up to 0.3 eV, and an optical one of 0.75 eV. A zero can also be false where the real crystal has a lower symmetry."}, "structure": {"cell": {"a": 3.687, "c": 13.321}, "sites": [["Ni", "2a", 0, 0, 0], ["Ni", "8g", 0, 0.5, 0.1223], ["Zn", "4e", 0, 0, 0.2473], ["Ge", "2b", 0, 0, 0.5]], "relaxed_in": "r²SCAN", "starting_structure": "a calculated one from the Alexandria database"}, "values": {"band_gap_eV": 0.0}, "ground_state": {"method": "r²SCAN", "program": "dft", "energy_above_hull_meV_per_atom": 35, "band_gap_eV": 0.0, "magnetic_order": "none"}, "run_times": {"this_property": ["HSE06 single point with band energies (8 atoms, 243 k-points, bands at 10 k-points): 4.0 min on 16 vCPUs (AMD EPYC)."]}}